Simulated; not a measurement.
{"formula": "Rh8SbTe2", "space_group": "Immm", "property": "plasma frequency and Fermi velocity", "method": {"name": "r²SCAN", "program": "The DFT code and BoltzTraP2 26.3.1", "known_error": "In our tests on 28 metals, its plasma frequencies missed the measured ones by 13% in the median and were mostly too high, most of all in the magnets Fe and FeSn, at 1.7 and 2.6 times the measured."}, "notes": ["BoltzTraP2 interpolated the bands from 3952 irreducible k-points. The sums over the Fermi surface are at 300 K, without spin–orbit coupling. The plasma frequency is Drude's, unscreened. All electrons are taken to have one mean free path λ, which isn't calculated. Correlations that make electrons heavier are left out."], "values": {"plasma_frequency_eV": 3.14, "rms_fermi_velocity_1e5_m_per_s": 2.62, "resistivity_times_mean_free_path_1e-16_ohm_m2": 15.2, "lowest_plasma_frequency_eV": 2.85, "highest_plasma_frequency_eV": 3.28, "resistivity_times_mean_free_path_along_best_axis_1e-16_ohm_m2": 14.0, "resistivity_times_mean_free_path_along_worst_axis_1e-16_ohm_m2": 17.0}, "structure": {"cell": {"a": 3.916, "b": 7.397, "c": 12.232}, "sites": [["Rh", "4g", 0, 0.2583, 0], ["Rh", "4i", 0, 0, 0.1596], ["Rh", "8l", 0, 0.2424, 0.3297], ["Sb", "2b", 0, 0.5, 0.5], ["Te", "4j", 0.5, 0, 0.3423]], "relaxed_in": "r²SCAN", "starting_structure": "a calculated one from the Alexandria database"}, "ground_state": {"method": "r²SCAN", "program": "dft", "energy_above_hull_meV_per_atom": 92, "magnetic_order": "none"}, "notes_on_the_results": {"notes": ["The plasma frequency is 3.28 eV along b, 3.28 along a and 2.85 along c, with a root mean square of 3.14. On their own k-mesh, these sums have 0.88 states per eV and atom at the Fermi level.", "The resistivity times λ is 14.0 × 10⁻¹⁶ Ω m² along a, 14.9 along b and 17.0 along c, with a harmonic mean of 15.2."]}, "run_times": {"this_property": ["r²SCAN single point with band energies, 13 runs (11 atoms, 240 k-points): from 12 s (bands at 77 k-points) to 41 s (bands at 988 k-points) on 16 vCPUs, summing to 5.1 min.", "BoltzTraP2, band interpolation and Boltzmann transport, 4 runs (11 atoms, 7 bands): from 3 s (77 irreducible k-points) to 13 s (1,319 irreducible k-points) on 4 vCPUs (AMD EPYC), summing to 22 s.", "BoltzTraP2, band interpolation and Boltzmann transport (11 atoms, 7 bands, 3,952 irreducible k-points): 36 s on 32 vCPUs (AMD EPYC).", "Together these used 1.7 vCPU-hours."]}}